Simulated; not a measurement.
{"formula": "BaSnAs", "space_group": "P4/nmm", "property": "relaxed structure and formation energy", "method": {"name": "r²SCAN+rVV10", "program": "dft"}, "notes": ["A learned potential took the relaxation's first steps, and DFT finished it. No distortion of lower symmetry was looked for, except any that an order of spins or orbitals brings, so the crystal may be unstable against one.", "The values with spin–orbit coupling rest on a further run, with no atom moved. All the others leave it out.", "The hull is built from a list of measured and predicted phases of these elements, in the same method. Most of those were relaxed by a learned potential and then loosely by DFT, which in a few left the potential's cell as it was.", "The states at the Fermi level are averaged over about 0.1 eV.", "The formation energy is relative to bcc Ba, grey Sn and grey As.", "Our list of phases has no other structure of this formula, so none was compared."], "structure": {"origin_choice": 2, "cell": {"a": 4.664, "c": 9.302}, "sites": [["Ba", "2c", 0.25, 0.25, 0.1786], ["Sn", "2c", 0.25, 0.25, 0.5537], ["As", "2c", 0.25, 0.25, 0.8265]], "relaxed_in": "r²SCAN+rVV10", "before_relaxation": {"source": "a calculated one, made by putting other elements into a structure from the Materials Project or the Crystallography Open Database and relaxing it with the learned potential PET-OMat", "space_group": "P4/nmm", "origin_choice": 2, "cell": {"a": 4.739, "c": 9.465}, "sites": [["Ba", "2c", 0.25, 0.25, 0.178], ["Sn", "2c", 0.25, 0.25, 0.5544], ["As", "2c", 0.25, 0.25, 0.8256]]}}, "values": {"formation_energy_eV_per_atom": -0.901, "energy_above_hull_meV_per_atom": 47, "cohesive_energy_eV_per_atom": 3.82, "band_gap_eV": 0.0, "states_at_fermi_level_per_eV_per_atom": 0.37, "unenhanced_sommerfeld_coefficient_mJ_per_K2_per_mol_of_atoms": 0.86, "density_g_per_cm3": 5.43, "volume_Å3_per_atom": 33.73, "magnetic_order": "none", "formation_energy_with_spin_orbit_eV_per_atom": -0.901, "band_gap_with_spin_orbit_eV": 0.0, "states_at_fermi_level_with_spin_orbit_per_eV_per_atom": 0.36, "dimensions_of_bonding": 3, "is_polar": false, "nearest_neighbours_Å": {"Sn–As": 2.54, "Ba–As": 3.28}, "neighbours": {"Ba": "5 As (1 at 3.28 and 4 at 3.30 Å) [BaAs₅ square pyramid]", "Sn": "1 As at 2.54 Å", "As": "1 Sn at 2.54 Å and 5 Ba (1 at 3.28 and 4 at 3.30 Å) [AsSnBa₅ octahedron]"}, "shortest_distances_of_other_pairs_Å": {"Sn–Sn": 3.45, "Ba–Sn": 3.49}, "lowest_mixture_of_other_formulas": [{"formula": "Ba3Sn2As4", "space_group": "P2_1/c", "share_of_atoms": 0.75, "formation_energy_eV_per_atom": -1.022, "structure_is_from": "the Materials Project"}, {"formula": "BaSn2", "space_group": "P-3m1", "share_of_atoms": 0.25, "formation_energy_eV_per_atom": -0.726, "structure_is_from": "the Materials Project"}], "energy_above_that_mixture_meV_per_atom": 47}, "notes_on_the_results": {"notes": ["Through its 5 As, Ba shares edges with 8 Ba, and corners with 4 Ba (Ba–As–Ba 178°). That count leaves out Sn.", "The strongest bonds, judged by their lengths, form a three-dimensional network only if contacts that aren't among the listed neighbours are counted too, of which the shortest is Ba–Sn at 3.49 Å.", "The relaxed crystal is itself among the listed phases, one from Alexandria.", "No moments survive from a start with parallel spins."], "on_the_method": {"known_error": "On compounds with a large volume per atom in our tests, it missed measured formation enthalpies by 0.06 eV per atom and volumes by 1.7% on average. Its competing phases and elements may have used any of our builds. Put on one zero, their energies agreed within 0.13 meV per atom in nine of ten, but about one magnetic run in fifty ended in another state."}}, "run_times": {"relaxation_and_ground_state": ["r²SCAN+rVV10 single point, 4 runs (6 atoms): from 8 s (192 k-points, light settings) to 13 s (75 k-points, spin-polarised) on 4 vCPUs (AMD EPYC), summing to 44 s.", "r²SCAN+rVV10 relaxation (6 atoms, 192 k-points, 6 steps): 16 s on 4 vCPUs (AMD EPYC).", "r²SCAN+rVV10 single point with band energies (6 atoms, 216 k-points, bands at 121 k-points): 8 s on 16 vCPUs (AMD EPYC).", "r²SCAN+rVV10 single point with density of states (6 atoms, 128 k-points, 1,024-point k-mesh for the density of states): 16 s on 4 vCPUs (AMD EPYC).", "r²SCAN+rVV10+SOC single point with density of states (6 atoms, 128 k-points, 1,024-point k-mesh for the density of states): 16 s on 16 vCPUs (AMD EPYC).", "Together these used 11 vCPU-minutes."]}}